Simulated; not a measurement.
{"formula": "ScMgIrSn", "space_group": "F-43m", "property": "elastic stiffness", "method": {"name": "r²SCAN, from the stresses under strains of about 1% with the atoms relaxed, at 0 K", "program": "dft", "known_error": "In our tests of r²SCAN on semiconductors and insulators without moments, the bulk modulus was typically 6% from the measured one (167 crystals), and the shear modulus 4%, mostly too high (57)."}, "notes": ["The constants are the independent ones, in Voigt's notation.", "The first three moduli are a polycrystal's, as Hill's means of Reuss's and Voigt's bounds, and they give the sound speeds and the Debye temperature. The hydrostatic bulk modulus is a single crystal's, in the limit of zero pressure. The minimum conductivity is Cahill's estimate of what vibrations alone would carry in the same solid fully disordered, at high temperature, and isn't the crystal's.", "An elastically stable crystal can still have unstable vibrations.", "The values leave out spin–orbit coupling.", "The remaining notes are on the crystal's structure and ground state.", "In an intermetallic compound, boride, carbide or silicide of a transition metal, the gap in r²SCAN can be too wide as well as too narrow."], "caution": "Some of these results are doubtful; see the notes after them.", "structure": {"cell": {"a": 6.562}, "sites": [["Sc", "4a", 0, 0, 0], ["Mg", "4c", 0.25, 0.25, 0.25], ["Ir", "4d", 0.75, 0.75, 0.75], ["Sn", "4b", 0.5, 0.5, 0.5]], "relaxed_in": "r²SCAN", "starting_structure": "a calculated one from the Open Quantum Materials Database"}, "values": {"bulk_modulus_GPa": 128, "shear_modulus_GPa": 42.0, "young_modulus_GPa": 114, "poisson_ratio": 0.35, "elastically_stable": true, "elastic_constants_GPa": {"C11": 143, "C12": 121, "C44": 92.4}, "density_g_per_cm3": 8.94, "hydrostatic_bulk_modulus_GPa": 128, "bulk_modulus_bounds_GPa": [128, 128], "shear_modulus_bounds_GPa": [24.1, 60.0], "universal_anisotropy_index": 7.5, "bulk_over_shear_modulus": 3.05, "young_moduli_along_x_y_z_GPa": [33.2, 33.2, 33.2], "linear_compressibilities_along_x_y_z_per_TPa": [2.6, 2.6, 2.6], "longitudinal_sound_speed_km_per_s": 4.54, "transverse_sound_speed_km_per_s": 2.17, "mean_sound_speed_km_per_s": 2.44, "debye_temperature_K": 279, "minimum_lattice_thermal_conductivity_W_per_m_K": 0.73}, "ground_state": {"method": "r²SCAN", "program": "dft", "energy_above_hull_meV_per_atom": 102, "magnetic_order": "none"}, "notes_on_the_results": {"notes": ["The crystal is so anisotropic that its polycrystal's shear modulus, and what follows from that, is only a rough guide."]}, "run_times": {"this_property": ["r²SCAN relaxation in a fixed cell for the elastic constants, 2 runs (4 atoms, 9×9×9 k-mesh, 4 steps): 29 s each on 4 vCPUs (Intel Xeon)."]}}